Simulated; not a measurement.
{"formula": "SrCu3Si", "space_group": "Imma", "property": "electric field gradients and quadrupole couplings", "method": {"name": "r²SCAN", "program": "dft", "known_error": "In our tests on 74 crystals, 83 quadrupole couplings of various elements lay typically 10% from the measured ones, and within 25% four times in five, though small ones can be far off."}, "notes": ["The gradients are for atoms at rest. Vzz is the tensor's principal value of largest size. A coupling is the size of eQVzz/h, for the isotope's tabulated quadrupole moment Q (Stone, IAEA, INDC(NDS)-0833, 2021). A site's number counts its element's sites in the structure's order."], "caution": "Some of these results are doubtful; see the notes after them.", "values": {"sites": {"Sr": {"Vzz_1e21_V_per_m2": -2.06, "asymmetry": 0.84, "isotope": "87Sr", "quadrupole_coupling_size_MHz": 15.2, "highest_NQR_line_MHz": 2.38}, "Cu1": {"Vzz_1e21_V_per_m2": -3.93, "asymmetry": 0.02, "Vzz_axis": "along b", "isotope": "63Cu", "quadrupole_coupling_size_MHz": 20.9, "highest_NQR_line_MHz": 10.5}, "Cu2": {"Vzz_1e21_V_per_m2": -3.88, "asymmetry": 0.71, "Vzz_axis": "at 16° to its shortest bond (to Si)", "isotope": "63Cu", "quadrupole_coupling_size_MHz": 20.7, "highest_NQR_line_MHz": 11.2}, "Si": {"Vzz_1e21_V_per_m2": 1.33, "asymmetry": 0.17}}}, "structure": {"cell": {"a": 5.437, "b": 8.929, "c": 7.421}, "sites": [["Sr", "4e", 0, 0.25, 0.4258], ["Cu", "4e", 0, 0.25, 0.8816], ["Cu", "8g", 0.25, 0.5494, 0.25], ["Si", "4a", 0, 0, 0]], "relaxed_in": "r²SCAN", "starting_structure": "a calculated one from the Alexandria database"}, "ground_state": {"method": "r²SCAN", "program": "dft", "energy_above_hull_meV_per_atom": 63, "magnetic_order": "none"}, "notes_on_the_results": {"notes": ["By Löwdin's projections, Cu1's d orbitals hold 9.76 electrons, and dxy + dx²−y² − (dxz + dyz)/2 − dz² is +0.06, with z along the axis of Vzz; Cu2's d orbitals hold 9.76 electrons, and dxy + dx²−y² − (dxz + dyz)/2 − dz² is +0.07, with z along the axis of Vzz. These counts move charge from anions to cations, so they compare only between sites with like neighbours, and to about 0.03 electron. A positive imbalance makes Vzz more positive, but uneven p orbitals, which aren't counted, often outweigh it.", "At Sr and Si, a coarser mesh of k-points may change the gradient by up to a quarter, or by 0.04 × 10²¹ V/m² where it is small.", "Where the asymmetry is near 1, Vzz's sign and axis say little."]}, "run_times": {"this_property": ["r²SCAN single point with electric field gradients, 2 runs (10 atoms): 10 s (1,152 k-points) and 23 s (2,560 k-points) on 16 vCPUs (AMD EPYC).", "r²SCAN single point (10 atoms, 576 k-points): 58 s on 4 vCPUs (Intel Xeon).", "Together these used 13 vCPU-minutes."]}}